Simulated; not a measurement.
{"formula": "(H3O)Ag(HSO4)2", "space_group": "P2_1/c", "property": "band gap", "method": {"name": "HSE06, without phonons or spin–orbit coupling, but for the values that name the coupling", "program": "dft", "known_error": "In our tests on crystals other than halides to which it gave 4 to 6 eV, HSE06 missed 14 measured band gaps by 0.4 eV on average, nearly always too narrow, and 28 edges of absorption by as much, either way."}, "notes": ["HSE06's band edges were sought on its k-mesh, at points where the ground state's bands lie at or near their edges, and where its own levels pointed to a narrower gap. So a place that symmetry doesn't fix is usually taken from those bands, and is only rough.", "Coordinates of k are in the reciprocal axes of the conventional cell."], "values": {"band_gap_eV": 5.6, "gap_type": "indirect, but nearly direct", "valence_top_at": "near k = (0.5, 0.28, 0)", "conduction_bottom_at": "Γ", "least_direct_gap_eV": 5.63, "least_direct_gap_at": "Γ", "band_gap_with_spin_orbit_eV": 5.52}, "structure": {"cell": {"a": 6.819, "b": 12.979, "c": 8.057, "beta": 104.53}, "sites": [["Ag", "4e", 0.1003, 0.0354, 0.2765], ["H", "4e", 0.1542, 0.7207, 0.9618], ["H", "4e", 0.3217, 0.224, 0.5356], ["H", "4e", 0.359, 0.572, 0.4801], ["H", "4e", 0.4463, 0.2037, 0.2021], ["H", "4e", 0.4728, 0.1696, 0.71], ["S", "4e", 0.0033, 0.6948, 0.6217], ["S", "4e", 0.3941, 0.5229, 0.2326], ["O", "4e", 0.0863, 0.1147, -0.0012], ["O", "4e", 0.0854, 0.6541, 0.795], ["O", "4e", 0.1398, 0.2194, 0.381], ["O", "4e", 0.1934, 0.7406, 0.5741], ["O", "4e", 0.2358, 0.0063, 0.5856], ["O", "4e", 0.2803, 0.5752, 0.357], ["O", "4e", 0.45, 0.2317, 0.633], ["O", "4e", 0.4621, 0.0987, 0.3022], ["O", "4e", 0.503, 0.0676, 0.8246]], "relaxed_in": "r²SCAN+rVV10", "starting_structure": "a calculated one from the Materials Project"}, "ground_state": {"method": "r²SCAN+rVV10", "program": "dft", "energy_above_hull_meV_per_atom": 1, "band_gap_eV": 4.05, "magnetic_order": "none"}, "notes_on_the_results": {"notes": ["The gap with spin–orbit coupling is HSE06's, less the 0.08 eV that the coupling takes from the gap in r²SCAN on this structure."]}, "run_times": {"this_property": ["HSE06 single point with band energies (68 atoms, 8 k-points, bands at 5 k-points): 41 s on 32 vCPUs (AMD EPYC).", "r²SCAN single point, 2 runs (68 atoms): 10 s (20 k-points) and 22 s (60 k-points) on 16 vCPUs (AMD EPYC).", "r²SCAN single point with band energies, 2 runs (68 atoms, 20 k-points): 17 s (bands at 15 k-points) and 42 s (bands at 69 k-points) on 16 vCPUs (AMD EPYC).", "r²SCAN+SOC single point with band energies (68 atoms, 20 k-points, with a search for the band edges over many further k-points): 69 s on 16 vCPUs (AMD EPYC).", "Together these used 65 vCPU-minutes.", "Of these, the runs added for a study of the band edges with spin–orbit coupling (methods run: r²SCAN, r²SCAN+SOC) used 43 vCPU-minutes.", "A calculation may also rest on runs that weren't added for it."]}}